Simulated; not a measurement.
{"formula": "V2O3(OH)", "space_group": "Pm", "property": "effective masses", "method": {"name": "r²SCAN+U without spin–orbit coupling or phonons, as the bare bands' conductivity masses, averaged over each edge's carriers at 300 K", "program": "The DFT code and BoltzTraP2 26.3.1"}, "notes": ["A carrier's mass is the harmonic mean over directions.", "The distance to the next band is the least at one k-point, among the states within 0.1 eV of the edge.", "A density-of-states mass is that of one band with both spins which would hold as many carriers.", "The moments are held in their order, which a real crystal may have lost at 300 K. Another order, even of nearly the same energy, can halve or double a heavy mass.", "These masses can depend strongly on the U, and with the same U two codes differed by a quarter in one of our tests. Real carriers in such a crystal may hop as small polarons, which are left out.", "Coordinates of k are in the reciprocal axes of the conventional cell.", "The remaining notes are on the crystal's structure and ground state.", "In our tests on oxides, the gap in r²SCAN with a U missed measured ones by 0.5 eV on average, and was about as often too wide as too narrow.", "r²SCAN+U can choose the wrong magnetic order, or give one to a crystal that really has none."], "caution": "Some of these results are doubtful; see the notes after them.", "values": {"electron_mass_mₑ": 1.7, "electron_masses_by_direction_mₑ": {"at 21° from [101]": 0.81, "along b": 3.2, "at 17° from [10−1]": 4.7}, "electron_density_of_states_mass_mₑ": 1.4, "effective_density_of_conduction_states_at_300_K_per_cm3": 4.3e+19, "conduction_bottom_at": "zone-boundary point k = (0.5, 0.5, 0)", "distance_to_the_next_conduction_band_of_its_spin_eV": 0.38, "distance_to_the_conduction_bottom_of_the_other_spin_eV": 1.19, "hole_mass_mₑ": 4.8, "hole_masses_by_direction_mₑ": {"along b": 3.4, "at 5° from the normal to the ab plane": 5.9, "at 5° from a": 6.1}, "hole_density_of_states_mass_mₑ": 5.6, "effective_density_of_valence_states_at_300_K_per_cm3": 3.4e+20, "valence_top_at": "zone-boundary point k = (0.5, 0.5, 0)", "distance_to_the_next_valence_band_of_its_spin_eV": 0.23, "distance_to_the_valence_top_of_the_other_spin_eV": 2.0}, "structure": {"cell": {"a": 4.486, "b": 2.977, "c": 4.771, "beta": 93.34}, "sites": [["V", "1a", 0, 0, 0], ["V", "1b", 0.4653, 0.5, 0.5359], ["O", "1a", 0.2386, 0, 0.7129], ["O", "1a", 0.7104, 0, 0.3669], ["O", "1b", 0.183, 0.5, 0.2125], ["O", "1b", 0.7548, 0.5, 0.8573], ["H", "1a", 0.8955, 0, 0.4866]], "relaxed_in": "r²SCAN+U (U = 1 eV on V)", "starting_structure": "a calculated one from the Materials Project"}, "ground_state": {"method": "r²SCAN+U", "program": "dft", "energy_above_hull_meV_per_atom": 30, "magnetic_order": "ferromagnetic"}, "notes_on_the_results": {"notes": ["The gap of these bands, 0.46 eV, is well under HSE06's, 1.82, but HSE06 can overstate the gaps of such compounds, so either may be the nearer.", "The real crystal may be a metal, without these band edges.", "The remaining notes are on the crystal's structure and ground state.", "Another structure of this formula, one built by analogy in space group Pmc2_1, lies 27 meV per atom below the crystal.", "The gap depends on the magnetic order: on the k-points of the final runs in r²SCAN+U, an order with opposed spins at +16.7 meV per V has a gap about 0.4 eV wider than the given order's."], "on_the_method": {"known_error": "We have no test on magnets or on bands as narrow as its holes', whose masses depend strongly on the functional and the U, and whose real carriers often hop as small polarons."}}, "run_times": {"this_property": ["r²SCAN+U single point with band energies, 6 runs (7 atoms, 720 k-points, spin-polarised): from 12 s (bands at 1 k-point) to 29 s (bands at 320 k-points) on 16 vCPUs (Intel Xeon), summing to 2.0 min.", "BoltzTraP2, band interpolation and Boltzmann transport (7 atoms, 4 bands, 746 irreducible k-points): 25 s on 4 vCPUs (AMD EPYC).", "Together these used 33 vCPU-minutes."]}}